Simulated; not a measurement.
{"formula": "ScZn2Ga", "space_group": "Cmcm", "property": "electric field gradients and quadrupole couplings", "method": {"name": "r²SCAN", "program": "dft", "known_error": "In our tests on 74 crystals, 83 quadrupole couplings of various elements lay typically 10% from the measured ones, and within 25% four times in five, though small ones can be far off."}, "notes": ["The gradients are for atoms at rest. Vzz is the tensor's principal value of largest size. A coupling is the size of eQVzz/h, for the isotope's tabulated quadrupole moment Q (Stone, IAEA, INDC(NDS)-0833, 2021). A site's number counts its element's sites in the structure's order."], "caution": "Some of these results are doubtful; see the notes after them.", "structure": {"cell": {"a": 3.991, "b": 15.522, "c": 8.739}, "sites": [["Sc", "4a", 0, 0, 0], ["Sc", "4c", 0, 0.1903, 0.25], ["Zn", "4c", 0, 0.3868, 0.25], ["Zn", "4c", 0, 0.5409, 0.25], ["Zn", "8f", 0, 0.1985, 0.6035], ["Ga", "8f", 0, 0.3619, 0.5303]], "relaxed_in": "r²SCAN", "starting_structure": "a calculated one from the Alexandria database"}, "values": {"sites": {"Sc1": {"Vzz_1e21_V_per_m2": 2.59, "asymmetry": 0.63, "isotope": "45Sc", "quadrupole_coupling_size_MHz": 13.8, "highest_NQR_line_MHz": 2.83}, "Sc2": {"Vzz_1e21_V_per_m2": -0.93, "asymmetry": 0.38, "isotope": "45Sc", "quadrupole_coupling_size_MHz": 4.93, "highest_NQR_line_MHz": 1.04}, "Zn1": {"Vzz_1e21_V_per_m2": 4.81, "asymmetry": 0.18, "isotope": "67Zn", "quadrupole_coupling_size_MHz": 14.2, "highest_NQR_line_MHz": 4.23}, "Zn2": {"Vzz_1e21_V_per_m2": 2.1, "asymmetry": 0.5, "isotope": "67Zn", "quadrupole_coupling_size_MHz": 6.19, "highest_NQR_line_MHz": 1.78}, "Zn3": {"Vzz_1e21_V_per_m2": -2.78, "asymmetry": 0.98, "isotope": "67Zn", "quadrupole_coupling_size_MHz": 8.21, "highest_NQR_line_MHz": 2.18}, "Ga": {"Vzz_1e21_V_per_m2": -2.83, "asymmetry": 0.76, "Vzz_axis": "along a", "isotope": "69Ga", "quadrupole_coupling_size_MHz": 11.7, "highest_NQR_line_MHz": 6.39}}}, "ground_state": {"method": "r²SCAN", "program": "dft", "energy_above_hull_meV_per_atom": 64, "magnetic_order": "none"}, "notes_on_the_results": {"notes": ["By Löwdin's projections, Ga's p orbital along the axis of Vzz holds 1.16 electrons, and the two across it 1.12 each on average. These counts move charge from anions to cations, so they compare only between sites with like neighbours, and to about 0.03 electron. In our tests an imbalance of under 0.2 electron followed the gradient poorly.", "At Sc1, Sc2, Zn1, Zn2 and Zn3, a coarser mesh of k-points may change the gradient by up to a quarter, or by 0.04 × 10²¹ V/m² where it is small.", "Where the asymmetry is near 1, Vzz's sign and axis say little."]}, "run_times": {"this_property": ["r²SCAN single point with electric field gradients, 2 runs (16 atoms): 18 s (400 k-points) and 44 s (800 k-points) on 16 vCPUs (Intel Xeon).", "r²SCAN single point (16 atoms, 400 k-points): 36 s on 16 vCPUs (Intel Xeon).", "Together these used 26 vCPU-minutes."]}}